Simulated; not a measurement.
{"formula": "Y6GeSe3S2", "space_group": "C2/m", "property": "relaxed structure and formation energy", "method": {"name": "r²SCAN", "program": "dft", "known_error": "On compounds other than oxides and halides in our tests, it missed measured formation enthalpies by 0.06 eV per atom and volumes by 1.6% on average. Its competing phases and elements may have used any of our builds. Put on one zero, their energies agreed within 0.13 meV per atom in nine of ten, but about one magnetic run in fifty ended in another state."}, "notes": ["A learned potential took the relaxation's first steps, and DFT finished it. No distortion of lower symmetry was looked for, except any that an order of spins or orbitals brings, so the crystal may be unstable against one.", "The hull is built from a list of measured and predicted phases of these elements, in the same method. Most of those were relaxed by a learned potential and then loosely by DFT, which in a few left the potential's cell as it was.", "In our tests the cohesive energies of 22 transition metals missed by 0.4 eV per atom on average, and a compound carries its elements' errors in proportion.", "The states at the Fermi level are averaged over about 0.1 eV.", "A label such as Y1 counts that element's sites, in the structure's order.", "The formation energy is relative to hcp Y (ferromagnetic in r²SCAN, unlike the real metal; the moments lower that metal by about 40 meV per Y atom), diamond Ge, trigonal Se and orthorhombic S₈.", "Our list of phases has no other structure of this formula, so none was compared."], "values": {"formation_energy_eV_per_atom": -2.007, "energy_above_hull_meV_per_atom": 2, "cohesive_energy_eV_per_atom": 5.51, "band_gap_eV": 0.0, "states_at_fermi_level_per_eV_per_atom": 0.35, "unenhanced_sommerfeld_coefficient_mJ_per_K2_per_mol_of_atoms": 0.84, "density_g_per_cm3": 5.38, "volume_Å3_per_atom": 23.35, "magnetic_order": "none", "dimensions_of_bonding": 3, "is_polar": false, "nearest_neighbours_Å": {"Y–Ge": 2.79, "Y–S": 2.79, "Y–Se": 2.93}, "neighbours": {"Y1": "2 S at 2.79 Å, 1 Ge at 2.79 Å and 3 Se at 2.93 Å", "Y2": "2 S at 2.79 Å, 1 Ge at 2.79 Å and 3 Se at 2.93 Å", "Ge": "6 Y at 2.79 Å [octahedron]", "Se1": "6 Y at 2.93 Å", "Se2": "6 Y at 2.93 Å", "S": "6 Y at 2.79 Å"}, "shortest_distances_of_other_pairs_Å": {"Y–Y": 3.86}, "lowest_mixture_of_other_formulas": [{"formula": "Y4GeSe3", "space_group": "I4/mmm", "share_of_atoms": 0.556, "formation_energy_eV_per_atom": -1.881, "structure_is_from": "Alexandria"}, {"formula": "Y4SeS3", "space_group": "P6_3/mmc", "share_of_atoms": 0.333, "formation_energy_eV_per_atom": -2.21, "structure_is_from": "Alexandria"}, {"formula": "Y4GeS3", "space_group": "I4/mmm", "share_of_atoms": 0.111, "formation_energy_eV_per_atom": -2.038, "structure_is_by_analogy": true}], "energy_above_that_mixture_meV_per_atom": 2}, "structure": {"cell": {"a": 6.965, "b": 12.052, "c": 7.066, "beta": 109.13}, "sites": [["Y", "4i", 0.2563, 0, 0.7682], ["Y", "8j", 0.2438, 0.1669, 0.2315], ["Ge", "2a", 0, 0, 0], ["Se", "2d", 0, 0.5, 0.5], ["Se", "4h", 0, 0.167, 0.5], ["S", "4g", 0, 0.3334, 0]], "relaxed_in": "r²SCAN", "before_relaxation": {"source": "a calculated one from the Alexandria database", "space_group": "C2/m", "cell": {"a": 6.974, "b": 12.07, "c": 7.103, "beta": 109.05}, "sites": [["Y", "4i", 0.258, 0, 0.7688], ["Y", "8j", 0.2443, 0.1676, 0.2312], ["Ge", "2a", 0, 0, 0], ["Se", "2d", 0, 0.5, 0.5], ["Se", "4h", 0, 0.1664, 0.5], ["S", "4g", 0, 0.3333, 0]]}}, "notes_on_the_results": {"notes": ["Through its 3 Se and 2 S, each Y shares edges with 8 Y, and corners with 9 Y (Y–S/Se–Y 87 to 180°). That count leaves out Ge.", "No lower state came from starting with parallel spins."]}, "run_times": {"relaxation_and_ground_state": ["The learned potential PET-MAD, first guess at the structure, which DFT may not use (12 atoms): 12 s on 4 vCPUs (Intel Xeon).", "r²SCAN single point, 2 runs (12 atoms): 17 s (5×5×5 k-mesh, light settings) and 21 s (32 k-points, spin-polarised) on 4 vCPUs (AMD EPYC).", "r²SCAN single point, 3 runs (12 atoms): from 11 s (288 k-points) to 12 s (5×5×5 k-mesh, spin-polarised, light settings) on 16 vCPUs (AMD EPYC), summing to 34 s.", "r²SCAN relaxation, 2 runs (12 atoms): 14 s (135 k-points, 5 steps) and 22 s (288 k-points, 4 steps) on 16 vCPUs (AMD EPYC).", "r²SCAN single point with band energies (12 atoms, 180 k-points, bands at 222 k-points): 19 s on 16 vCPUs (AMD EPYC).", "Together these used 27 vCPU-minutes."]}}